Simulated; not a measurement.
{"material": "amorphous SiO₂/largely crystalline HfO₂ with an oxide layer of 50% Mo and 50% Zr", "family": "dipole layers between amorphous silica and largely crystalline hafnia", "design": {"dopant": "Zr", "codopant": "Mo", "share": 50}, "added_cations_1e14_per_cm2": {"Mo": 3.63, "Zr": 3.63}, "method": "Learned potentials made this structure. NEP89 quenched the two films, and PET-MAD relaxed them, and then, with every mass set to 25 u, melted the middle of the stack at 5000 K, held it at 3200 K for 4.5 ps, cooled it to 1400 K in 9 ps and then to 100 K, and relaxed it. r²SCAN at 500 eV (PAW, Γ point, dipole correction) then relaxed it for up to 12 steps, towards 0.12 eV/Å. Atoms tagged 0 stayed where the potentials put them, and those tagged 2 moved as one body. The undoped stacks' and crystalline oxides' values were calculated beforehand in the DFT code, with the same PAW files. A threshold shift is the vacuum step of a blank, which is the same stack with a layer of HfO₂, less this stack's.", "check_against_measurements": "This method missed its check: for six elements, differences between mean shifts were 0.32 V off, where 0.25 was allowed and predicting no change gives 0.44. That supports a large change's direction, and not its size. The other quantities are unchecked. No measured shift was compared for Mo. No measured shift was compared for Zr.", "limits": "There is no silicon channel, gate metal or fixed charge, and the layer was put at the interface by hand. The potentials have no explicit long-range electrostatics. PET-MAD's energies favour large dipoles more than r²SCAN's do, so it probably exaggerates differences between layers. The slab's free faces can set its gap. The melt's height is fixed by an assumed volume for each oxide, which the added thickness mostly repeats.", "note": "This is one small glass. Its step scatters from glass to glass by 0.6 to 1.2 V, depending on the layer, so only the mean of many is a prediction. A state's shares are as the DFT code divides it among the atoms, and another division would give other shares.", "zero_of_the_shifts": "The blank only adds HfO₂ to HfO₂, which should shift nothing, yet its vacuum step lies 0.26 ± 0.05 V from that of the stack with no layer, for an unknown cause. So the zero of these shifts is unsure by about that much, and those from the blank were mostly more negative than the measured ones. This layer's mean shift is negative from the blank and positive from the stack with no layer, so the calculation doesn't show which way it moves a threshold.", "threshold_shift_of_all_cells_V": {"mean": -0.153, "standard_error": 0.071, "cells": 123, "mean_from_the_stack_with_no_layer": 0.115}, "r2SCAN": {"vacuum_step_hafnia_less_silica_eV": -1.185, "slab_gap_eV": 2.6, "highest_filled_state_shares": {"O": 0.95, "Si": 0.0, "Hf": 0.03, "Mo": 0.01, "Zr": 0.01}, "lowest_empty_state_shares": {"O": 0.38, "Si": 0.0, "Hf": 0.02, "Mo": 0.56, "Zr": 0.03}, "threshold_shift_V": -0.495, "largest_force_left_eV_per_angstrom": 0.104, "dopants": {"Mo": {"effective_coordination_number": 4.34, "oxygen_bond_angstrom": 1.816, "share_of_its_oxygens_on_Si": 0.17, "share_of_its_oxygens_on_Hf": 0.44}, "Zr": {"effective_coordination_number": 5.04, "oxygen_bond_angstrom": 2.056, "share_of_its_oxygens_on_Si": 0.23, "share_of_its_oxygens_on_Hf": 0.5}}, "Si_O_Si_bridges": 44, "oxygens_on_one_Si": 8, "O_O_bonds": 0}, "structure_from_the_learned_potentials": {"cell_angstrom": [10.5, 10.5, 30.0], "elements": "O O Si O O Si O Si Si O O O Si O O O O O O O O O O Si O O O O O Si Si O Si Si O O O O Si O O O O Si Si O Si Si Si O O Si Si O Si O O O Si O O O Si O Si O O Si O O O Si O O Hf O O O Hf O Hf O O O O O O Hf O O Hf O O O O O Hf O Hf O Hf O Hf O Hf Hf O Hf Hf Hf O Hf O O Hf O O Hf O Hf O Hf O O O O O O O O Hf Hf O Hf O O O O Hf O Hf O O O O O O O Mo O Zr O Zr Zr O O O O O Mo Mo O Zr O O O O O Mo O O O", "tags": "1011100100000111101111000110011001011110001000101000001011010010000110101212212112111221121111211222112222122221212121221122122111121112222112121111111111111111111111111111", "positions_angstrom": [[6.88, 7.761, 11.599], [4.267, 9.809, 8.798], [2.209, 0.59, 12.038], [10.22, 7.491, 17.119], [0.674, 0.316, 12.488], [1.011, 0.326, 6.751], [6.202, 9.382, 6.878], [7.756, 0.604, 12.04], [4.406, 6.244, 7.22], [1.91, 1.123, 5.65], [3.037, 5.492, 7.61], [6.726, 3.792, 5.19], [10.164, 8.204, 6.638], [0.869, 6.134, 10.134], [3.527, 6.675, 18.289], [3.02, 9.745, 12.453], [8.711, 0.189, 13.279], [7.624, 4.59, 7.608], [2.253, 8.683, 10.202], [8.022, 9.961, 10.888], [2.659, 1.992, 12.782], [2.461, 0.739, 10.421], [8.337, 10.475, 7.868], [10.288, 6.881, 9.18], [7.386, 8.302, 8.917], [1.628, 3.822, 9.259], [6.311, 10.034, 15.366], [5.408, 3.419, 7.472], [9.9, 5.67, 8.174], [2.805, 8.283, 11.708], [5.524, 7.342, 12.367], [10.489, 1.35, 7.456], [3.357, 1.663, 6.176], [0.719, 4.526, 10.394], [8.288, 2.269, 6.537], [9.628, 4.104, 10.553], [1.455, 4.206, 11.794], [3.332, 4.587, 13.475], [7.893, 8.376, 10.463], [9.252, 4.658, 5.686], [2.946, 2.609, 7.457], [0.332, 9.541, 6.025], [4.276, 7.654, 11.411], [2.288, 4.052, 7.786], [7.985, 3.82, 6.218], [8.599, 2.178, 9.172], [8.283, 3.178, 10.359], [4.647, 9.438, 7.257], [2.718, 10.01, 9.352], [0.233, 6.815, 6.003], [1.908, 10.267, 7.975], [6.268, 4.406, 8.461], [8.918, 1.454, 7.775], [4.84, 5.424, 5.854], [2.139, 3.498, 13.093], [10.433, 8.205, 8.252], [1.968, 7.3, 12.662], [6.856, 3.946, 9.934], [7.622, 9.087, 7.532], [9.224, 7.434, 10.348], [4.16, 0.255, 6.404], [5.475, 5.844, 8.428], [10.223, 0.102, 13.803], [4.175, 7.852, 7.01], [10.364, 5.351, 6.642], [8.543, 8.26, 6.479], [1.026, 4.237, 6.785], [4.93, 4.78, 13.873], [5.605, 5.794, 12.788], [4.233, 2.712, 5.26], [8.079, 2.159, 11.604], [5.255, 3.833, 5.875], [8.821, 9.489, 19.094], [6.858, 0.771, 24.749], [7.033, 10.026, 17.439], [6.861, 4.27, 24.759], [1.607, 0.769, 24.75], [3.502, 9.528, 19.096], [2.902, 9.511, 24.381], [10.466, 1.395, 14.766], [9.87, 7.723, 19.495], [9.628, 2.518, 22.99], [3.036, 0.7, 21.014], [5.072, 5.501, 15.329], [6.162, 9.388, 19.199], [9.3, 7.77, 24.802], [6.906, 6.017, 22.798], [7.122, 6.131, 20.641], [6.137, 6.465, 18.891], [6.903, 9.52, 22.792], [2.033, 5.923, 20.756], [0.448, 0.455, 20.884], [5.363, 0.641, 17.449], [5.806, 7.715, 21.156], [6.907, 2.527, 22.796], [0.616, 2.555, 19.314], [10.14, 4.351, 19.138], [1.655, 6.015, 22.798], [2.905, 2.514, 24.384], [6.859, 7.772, 24.751], [7.381, 9.546, 20.777], [8.69, 3.07, 19.775], [8.154, 9.517, 24.376], [4.375, 9.513, 22.99], [0.241, 0.768, 23.276], [8.155, 2.516, 24.38], [3.139, 7.662, 20.822], [8.155, 6.017, 24.383], [2.904, 6.012, 24.385], [0.24, 7.767, 23.277], [4.048, 7.764, 24.808], [7.008, 2.485, 20.697], [4.053, 4.263, 24.81], [7.82, 1.221, 18.144], [5.489, 7.765, 23.28], [0.528, 7.767, 21.15], [4.377, 6.015, 22.997], [9.619, 1.096, 19.395], [1.607, 7.764, 24.753], [0.244, 4.268, 23.28], [3.083, 4.311, 20.813], [1.972, 9.482, 20.626], [9.3, 0.765, 24.801], [9.626, 9.519, 22.984], [5.76, 0.797, 21.084], [4.048, 0.759, 24.803], [1.657, 2.524, 22.797], [10.499, 0.874, 17.46], [0.446, 4.471, 21.075], [1.07, 8.779, 18.858], [4.653, 7.892, 19.427], [5.494, 4.267, 23.284], [0.93, 6.078, 18.971], [2.135, 2.53, 20.624], [6.285, 4.34, 21.133], [4.38, 2.517, 22.996], [1.653, 9.516, 22.794], [9.303, 4.266, 24.804], [5.489, 0.765, 23.278], [8.79, 5.887, 19.403], [1.99, 7.497, 17.452], [1.61, 4.267, 24.758], [5.606, 8.229, 16.855], [9.628, 6.018, 22.994], [7.838, 6.861, 15.884], [2.126, 2.278, 16.421], [10.428, 9.177, 14.573], [8.372, 7.797, 20.967], [0.458, 2.2, 16.376], [4.926, 2.802, 16.272], [4.465, 0.844, 19.351], [5.111, 8.129, 13.811], [6.175, 6.202, 16.812], [5.737, 1.477, 14.411], [9.897, 6.696, 14.286], [4.047, 0.231, 14.743], [1.074, 3.9, 14.239], [5.838, 2.59, 19.058], [1.804, 6.421, 15.794], [6.358, 2.605, 17.205], [4.689, 9.156, 15.285], [6.966, 4.309, 17.257], [1.25, 5.993, 14.037], [3.181, 8.666, 16.152], [7.253, 1.9, 15.737], [6.273, 0.653, 12.68], [5.59, 3.336, 13.722], [10.222, 3.716, 17.108], [9.352, 7.884, 15.629], [3.226, 2.246, 19.014], [8.521, 9.362, 16.178], [8.302, 0.818, 20.961]]}, "structure_after_r2SCAN": {"cell_angstrom": [10.5, 10.5, 30.0], "elements": "O O Si O O Si O Si Si O O O Si O O O O O O O O O O Si O O O O O Si Si O Si Si O O O O Si O O O O Si Si O Si Si Si O O Si Si O Si O O O Si O O O Si O Si O O Si O O O Si O O Hf O O O Hf O Hf O O O O O O Hf O O Hf O O O O O Hf O Hf O Hf O Hf O Hf Hf O Hf Hf Hf O Hf O O Hf O O Hf O Hf O Hf O O O O O O O O Hf Hf O Hf O O O O Hf O Hf O O O O O O O Mo O Zr O Zr Zr O O O O O Mo Mo O Zr O O O O O Mo O O O", "tags": "1011100100000111101111000110011001011110001000101000001011010010000110101212212112111221121111211222112222122221212121221122122111121112222112121111111111111111111111111111", "positions_angstrom": [[7.013, 7.843, 11.58], [4.267, 9.809, 8.798], [2.311, 0.592, 11.941], [10.646, 7.523, 16.959], [0.753, 0.327, 12.26], [1.011, 0.326, 6.751], [6.202, 9.382, 6.878], [7.898, 0.64, 11.966], [4.406, 6.244, 7.22], [1.91, 1.123, 5.65], [3.037, 5.492, 7.61], [6.726, 3.792, 5.19], [10.164, 8.204, 6.638], [0.909, 6.153, 10.102], [4.335, 6.773, 17.781], [3.108, 9.758, 12.405], [8.85, 0.228, 13.206], [7.624, 4.59, 7.608], [2.259, 8.705, 10.174], [8.177, 10.018, 10.797], [2.784, 1.978, 12.673], [2.576, 0.777, 10.344], [8.337, 10.475, 7.868], [10.288, 6.881, 9.18], [7.386, 8.302, 8.917], [1.665, 3.824, 9.272], [6.728, 10.118, 15.098], [5.408, 3.419, 7.472], [9.9, 5.67, 8.174], [2.927, 8.314, 11.629], [5.625, 7.399, 12.239], [10.489, 1.35, 7.456], [3.357, 1.663, 6.176], [0.762, 4.554, 10.392], [8.288, 2.269, 6.537], [9.675, 4.139, 10.52], [1.5, 4.255, 11.808], [3.495, 4.546, 13.358], [7.98, 8.435, 10.426], [9.252, 4.658, 5.686], [2.946, 2.609, 7.457], [0.332, 9.541, 6.025], [4.414, 7.775, 11.259], [2.288, 4.052, 7.786], [7.985, 3.82, 6.218], [8.599, 2.178, 9.172], [8.327, 3.214, 10.341], [4.647, 9.438, 7.257], [2.736, 10.019, 9.325], [0.233, 6.815, 6.003], [1.908, 10.267, 7.975], [6.268, 4.406, 8.461], [8.918, 1.454, 7.775], [4.84, 5.424, 5.854], [2.295, 3.464, 13.011], [10.433, 8.205, 8.252], [2.173, 7.25, 12.548], [6.883, 3.959, 9.928], [7.622, 9.087, 7.532], [9.27, 7.446, 10.346], [4.16, 0.255, 6.404], [5.475, 5.844, 8.428], [10.391, 0.074, 13.632], [4.175, 7.852, 7.01], [10.364, 5.351, 6.642], [8.543, 8.26, 6.479], [1.026, 4.237, 6.785], [5.112, 4.801, 13.683], [5.656, 5.83, 12.549], [4.233, 2.712, 5.26], [8.214, 2.212, 11.601], [5.255, 3.833, 5.875], [9.558, 9.664, 18.951], [7.568, 0.906, 24.481], [7.52, 10.263, 17.102], [7.571, 4.405, 24.49], [2.317, 0.903, 24.481], [4.156, 9.679, 18.861], [3.612, 9.646, 24.112], [10.78, 1.326, 14.584], [10.5, 7.863, 19.259], [10.338, 2.653, 22.722], [3.697, 0.846, 20.759], [5.333, 5.55, 15.105], [6.834, 9.538, 18.898], [10.01, 7.905, 24.533], [7.616, 6.152, 22.529], [7.783, 6.276, 20.384], [6.78, 6.596, 18.654], [7.613, 9.655, 22.524], [2.702, 6.006, 20.521], [1.13, 0.57, 20.608], [5.838, 0.832, 17.178], [6.465, 7.888, 20.872], [7.617, 2.662, 22.527], [1.238, 2.681, 19.086], [10.789, 4.461, 18.853], [2.365, 6.149, 22.529], [3.615, 2.649, 24.115], [7.569, 7.906, 24.482], [8.052, 9.707, 20.497], [9.32, 3.22, 19.474], [8.864, 9.652, 24.107], [5.085, 9.648, 22.722], [0.951, 0.903, 23.007], [8.865, 2.651, 24.111], [3.801, 7.728, 20.44], [8.865, 6.152, 24.114], [3.614, 6.147, 24.116], [0.95, 7.902, 23.008], [4.758, 7.899, 24.539], [7.668, 2.619, 20.421], [4.763, 4.398, 24.541], [8.33, 1.37, 17.968], [6.199, 7.9, 23.011], [1.213, 7.894, 20.883], [5.087, 6.15, 22.728], [10.255, 1.223, 19.151], [2.316, 7.899, 24.484], [0.954, 4.403, 23.012], [3.779, 4.424, 20.554], [2.63, 9.6, 20.34], [10.009, 0.9, 24.532], [10.336, 9.653, 22.716], [6.438, 0.926, 20.808], [4.757, 0.894, 24.534], [2.367, 2.659, 22.528], [11.049, 1.064, 17.209], [1.137, 4.573, 20.817], [1.731, 8.844, 18.573], [5.331, 8.06, 19.119], [6.204, 4.402, 23.015], [1.655, 6.137, 18.7], [2.77, 2.668, 20.362], [6.97, 4.476, 20.878], [5.09, 2.652, 22.728], [2.363, 9.65, 22.525], [10.013, 4.4, 24.535], [6.199, 0.9, 23.009], [9.476, 6.002, 19.221], [2.548, 7.461, 17.234], [2.32, 4.402, 24.489], [6.016, 8.431, 16.672], [10.337, 6.152, 22.725], [8.093, 7.051, 15.755], [2.65, 2.285, 15.995], [10.65, 9.086, 14.233], [9.016, 7.939, 20.721], [0.975, 2.318, 16.026], [5.403, 3.012, 16.114], [5.073, 1.01, 19.118], [5.318, 8.178, 13.68], [6.331, 6.314, 16.651], [6.066, 1.587, 14.323], [10.19, 6.608, 14.246], [4.412, 0.356, 14.627], [1.284, 3.8, 14.228], [6.398, 2.798, 18.832], [2.227, 6.421, 15.593], [6.869, 2.828, 17.001], [5.063, 9.271, 15.13], [7.442, 4.53, 16.955], [1.501, 5.95, 13.915], [3.558, 8.769, 15.976], [7.692, 1.989, 15.553], [6.408, 0.689, 12.562], [5.81, 3.381, 13.5], [10.828, 3.834, 16.859], [9.666, 7.895, 15.51], [3.822, 2.389, 18.73], [9.069, 9.498, 16.057], [8.972, 0.986, 20.744]]}, "run_times": ["melt and quench of 2 cells with the learned potential PET-MAD, 64 runs (172 atoms): 2,144 to 6,633 s each on 4 vCPUs (AMD EPYC, Intel Xeon).", "r²SCAN relaxation, 127 runs (172 atoms): 118 to 975 s each on 16 vCPUs (AMD EPYC, Intel Xeon).", "HSE06 single point, 4 runs (172 atoms): 532 to 841 s each on 16 vCPUs (AMD EPYC)."]}